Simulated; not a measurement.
{"material": "amorphous Ti₀.₉Ta₀.₁O₂.₀₅ on monolayer MoSe₂", "family": "amorphous insulators on monolayer channels", "design": {"channel": "MoSe2", "host": "Ti", "guest": "Ta", "share": 0.1, "nitrogen": 0}, "what": "one periodic stack of amorphous Ti₀.₉Ta₀.₁O₂.₀₅ and monolayer MoSe₂, with two interfaces", "formula": "Mo12Ta4Ti36H8O86Se24", "method": "A stack is periodic, with one perfect trigonal prismatic sheet of 12 formula units between the two faces of a film of the insulator. The film was melted and quenched alone by the learned potential PET-MAD, with every mass set to 25 u, and four hydrogens on each face, which extra anions balance (two H₂O in an oxide). Restraints kept it within 21 Å, the anions apart, and each hydrogen on an anion near its face. That potential, with D3's dispersion, laid the sheet on the film and set the stack's height. Then r²SCAN+rVV10 relaxed its atoms for up to about eight steps at Γ, and r²SCAN at one other k-point lined up the sheet and the film's middle by the potentials at their atoms. The insulator's edges are medians over 6 cells of the glass alone, which PET-MAD quenched and r²SCAN relaxed. They are from PBE0 with 1/ε∞ of exact exchange, in one snapshot of PET-MAD's zero-point and 300 K vibrations. The sheet is cut from the 2H crystal, as r²SCAN+rVV10 relaxes that. Its edges are the free sheet's in HSE06, each moved as spin–orbit coupling moves r²SCAN's. The code is our DFT code, but for the crystal, the spin–orbit shifts and the glass's ε∞, which are VASP's.", "check_against_measurements": {"summary": "This method failed its check, against 20 barriers for holes by photoemission on MoS₂ and WS₂ of one or more layers. A change of insulator was 1.31 eV off (root mean square), where 0.5 was allowed and predicting no change gives 1.28. The values were 1.0 eV off, and the worst, one each of TiO₂ and ZnO, 2.5 eV. Three changes of channel on silica were 0.95 eV off, against 0.57. Six conduction edges by internal photoemission were from 0.4 eV too low to 1.4 eV too high. These figures are from before hydrogen was tethered to the anions in the melt. The channel's gap, which the barrier for electrons subtracts, is unchecked, as are the density, the permittivity and the bonds.", "properties": {}}, "caveats": ["The barriers rest on the dipoles of the film's faces, which the potential and the assumed amount of hydrogen set, and the standard errors leave that out. The potential feels no long-range field, and nothing keeps a film unpolarised. So a stack's barriers are for the film's middle, between faces whose own can differ by 2 eV. An insulator that is grown on a sheet may meet it quite differently, and its screening of the sheet's gap isn't included.", "A stack has a gap if r²SCAN gives it over 0.3 eV at its one k-point. The others are averaged in, and the mean is unsound if they are the majority.", "By our own rule, a cell is partly crystallised if its cations' strongest Bragg peak is over half a perfect crystal's. Glassy ones have 0.15 to 0.4 of it, and some lie between.", "The hybrid's gaps of these glasses can miss those of real films by about 2 eV either way. Silica's is 9.9 eV against a measured 8.9 (Afanas'ev and Stesmans, 2000).", "The quick quench leaves defects in some films, such as molecules of water, or silicon with under four anions."], "this_stack": {"electron_barrier_ev": -0.087, "hole_barrier_ev": 2.944, "r2scan_gap_at_one_k_point_ev": 1.253}, "mean_of_all_stacks": {"electron_barrier_ev": 0.052, "hole_barrier_ev": 2.803, "percent_with_a_gap": 100.0}, "partly_crystallised": false, "strongest_bragg_peak_of_the_cations": 0.224, "closest_pair_across_without_hydrogen": {"atoms": "Se–O", "angstrom": 2.85}, "hydrogens_on_no_anion": 0, "oxygens_with_two_or_more_hydrogens": 0, "quench_ps": 14.4, "structure_from_learned_potential": {"lattice_angstrom": [[11.46, 0.0, 0.0], [-5.73, 9.924, 0.0], [0.0, 0.0, 22.625]], "sites_fractional": [["Mo", 0.1934, 0.6679, 0.0735], ["Se", 0.8594, 0.3351, 0.0004], ["Se", 0.8614, 0.3371, 0.1468], ["Mo", 0.3607, 0.0025, 0.0738], ["Se", 0.0261, 0.6663, 0.0007], ["Se", 0.0272, 0.6685, 0.1469], ["Mo", 0.1942, 0.1692, 0.0733], ["Se", 0.862, 0.8342, 0.0002], ["Se", 0.8626, 0.8346, 0.1443], ["Mo", 0.3605, 0.5017, 0.0733], ["Se", 0.0267, 0.1687, 0.9997], ["Se", 0.0265, 0.168, 0.146], ["Mo", 0.5253, 0.834, 0.0739], ["Se", 0.1934, 0.5013, 0.0004], ["Se", 0.194, 0.502, 0.1464], ["Mo", 0.5266, 0.3353, 0.0736], ["Se", 0.1952, 0.003, 0.0], ["Se", 0.1937, 0.0023, 0.1465], ["Mo", 0.6932, 0.6678, 0.073], ["Se", 0.3605, 0.3353, 0.0001], ["Se", 0.3602, 0.3354, 0.1465], ["Mo", 0.8609, 0.0016, 0.0727], ["Se", 0.5269, 0.6692, 1.0], ["Se", 0.527, 0.6683, 0.1467], ["Mo", 0.6933, 0.1706, 0.0746], ["Se", 0.3595, 0.835, 0.0003], ["Se", 0.3595, 0.835, 0.1469], ["Mo", 0.8598, 0.5018, 0.0738], ["Se", 0.5273, 0.1689, 0.0005], ["Se", 0.5263, 0.1691, 0.1475], ["Mo", 0.0291, 0.8348, 0.0727], ["Se", 0.6933, 0.5015, 0.0001], ["Se", 0.6931, 0.5025, 0.1467], ["Mo", 0.0269, 0.3354, 0.0734], ["Se", 0.6918, 0.0036, 0.0023], ["Se", 0.694, 0.0015, 0.1457], ["O", 0.5675, 0.9387, 0.4423], ["O", 0.8672, 0.4656, 0.3002], ["Ti", 0.1714, 0.8792, 0.5814], ["Ti", 0.5788, 0.699, 0.5268], ["O", 0.3378, 0.1559, 0.6858], ["Ti", 0.3402, 0.3559, 0.4483], ["O", 0.015, 0.8839, 0.565], ["Ti", 0.132, 0.5018, 0.8251], ["Ti", 0.8882, 0.3165, 0.3123], ["O", 0.9547, 0.0566, 0.3071], ["O", 0.7216, 0.494, 0.718], ["Ta", 0.2514, 0.6311, 0.5555], ["O", 0.8004, 0.1701, 0.2669], ["Ti", 0.4239, 0.5398, 0.7942], ["Ti", 0.9425, 0.9224, 0.6284], ["O", 0.5426, 0.7681, 0.609], ["O", 0.9493, 0.3682, 0.6431], ["Ti", 0.9294, 0.4915, 0.6013], ["O", 0.2366, 0.6491, 0.6396], ["O", 0.3476, 0.5374, 0.5865], ["O", 0.599, 0.3672, 0.3359], ["O", 0.8493, 0.64, 0.4898], ["Ti", 0.8364, 0.1921, 0.7969], ["Ti", 0.4436, 0.9145, 0.5017], ["O", 0.6985, 0.8982, 0.5301], ["O", 0.0512, 0.8007, 0.8836], ["O", 0.4057, 0.2461, 0.4247], ["O", 0.3474, 0.9814, 0.4656], ["O", 0.7651, 0.1319, 0.869], ["O", 0.5455, 0.3059, 0.5414], ["Ti", 0.2853, 0.9885, 0.7241], ["Ti", 0.4066, 0.2094, 0.604], ["Ti", 0.0213, 0.6368, 0.4702], ["O", 0.1499, 0.9677, 0.7745], ["O", 0.1489, 0.5441, 0.7477], ["O", 0.2769, 0.4768, 0.8385], ["O", 0.2922, 0.8247, 0.7375], ["O", 0.7895, 0.6909, 0.8143], ["Ta", 0.7225, 0.8341, 0.8277], ["Ta", 0.5149, 0.9162, 0.3546], ["O", 0.6693, 0.4272, 0.4389], ["O", 0.1369, 0.314, 0.6605], ["Ta", 0.9949, 0.8024, 0.8118], ["O", 0.1689, 0.2363, 0.3916], ["O", 0.8354, 0.347, 0.5292], ["O", 0.515, 0.4458, 0.8051], ["O", 0.0708, 0.7992, 0.4339], ["O", 0.5736, 0.9413, 0.2778], ["O", 0.8419, 0.1341, 0.4674], ["O", 0.7425, 0.2731, 0.3745], ["O", 0.6722, 0.9398, 0.7826], ["O", 0.8219, 0.9853, 0.6355], ["Ti", 0.7515, 0.9592, 0.4509], ["O", 0.7404, 0.2344, 0.7466], ["O", 0.7498, 0.4245, 0.8473], ["O", 0.7171, 0.9708, 0.3656], ["O", 0.2978, 0.3893, 0.2976], ["O", 0.9292, 0.1487, 0.7374], ["O", 0.0552, 0.3514, 0.273], ["O", 0.0287, 0.6874, 0.769], ["Ti", 0.1802, 0.3365, 0.5741], ["O", 0.4206, 0.7249, 0.505], ["O", 0.6933, 0.7503, 0.4536], ["Ti", 0.7374, 0.5947, 0.6528], ["O", 0.2978, 0.8265, 0.5568], ["O", 0.7387, 0.8408, 0.253], ["O", 0.1403, 0.6201, 0.8781], ["O", 0.9225, 0.9519, 0.4259], ["Ti", 0.5489, 0.2303, 0.4049], ["O", 0.9729, 0.3059, 0.3814], ["O", 0.1913, 0.6489, 0.4641], ["Ti", 0.2948, 0.6412, 0.3982], ["O", 0.5855, 0.6009, 0.6705], ["O", 0.4736, 0.0694, 0.3635], ["Ti", 0.6912, 0.5023, 0.7958], ["O", 0.8616, 0.7707, 0.6701], ["Ti", 0.2665, 0.2873, 0.6939], ["O", 0.2361, 0.2798, 0.5091], ["Ti", 0.7673, 0.9981, 0.2873], ["O", 0.1762, 0.8767, 0.6597], ["O", 0.5023, 0.5033, 0.489], ["O", 0.675, 0.6392, 0.5663], ["O", 0.8244, 0.6616, 0.3672], ["O", 0.3625, 0.4606, 0.7159], ["O", 0.76, 0.4824, 0.5941], ["O", 0.4455, 0.7026, 0.7354], ["O", 0.57, 0.9563, 0.6799], ["O", 0.4633, 0.7325, 0.3649], ["O", 0.4704, 0.059, 0.7454], ["O", 0.2887, 0.0567, 0.5697], ["Ti", 0.8542, 0.759, 0.4341], ["O", 0.5614, 0.0257, 0.5566], ["Ti", 0.6535, 0.4871, 0.5122], ["Ti", 0.6623, 0.2263, 0.5542], ["O", 0.9244, 0.9407, 0.8067], ["O", 0.058, 0.6417, 0.5527], ["Ti", 0.0534, 0.0643, 0.3692], ["O", 0.743, 0.8979, 0.8999], ["O", 0.5508, 0.681, 0.8365], ["O", 0.7462, 0.1547, 0.6226], ["O", 0.1932, 0.2235, 0.7693], ["O", 0.0686, 0.0536, 0.6763], ["O", 0.5649, 0.213, 0.6335], ["O", 0.4344, 0.8619, 0.8367], ["O", 0.1802, 0.5509, 0.3418], ["O", 0.922, 0.49, 0.4245], ["Ti", 0.0415, 0.0757, 0.7544], ["Ti", 0.9379, 0.2048, 0.6462], ["Ti", 0.1678, 0.3821, 0.347], ["O", 0.9762, 0.6069, 0.6609], ["O", 0.1684, 0.0012, 0.3554], ["Ti", 0.6587, 0.9567, 0.6069], ["Ti", 0.475, 0.8746, 0.7594], ["O", 0.006, 0.1885, 0.5764], ["O", 0.3057, 0.8191, 0.3667], ["Ti", 0.8375, 0.2869, 0.4449], ["Ti", 0.6171, 0.1364, 0.6918], ["Ti", 0.2447, 0.9238, 0.3992], ["O", 0.2951, 0.4807, 0.4153], ["Ti", 0.7855, 0.4846, 0.3654], ["O", 0.3385, 0.3198, 0.6129], ["O", 0.9666, 0.3511, 0.8257], ["Ti", 0.1367, 0.668, 0.705], ["O", 0.6377, 0.1933, 0.4707], ["Ti", 0.4418, 0.6219, 0.6616], ["O", 0.1186, 0.4467, 0.5423], ["H", 0.3337, 0.4583, 0.2676], ["H", 0.0466, 0.28, 0.2474], ["H", 0.8038, 0.813, 0.2609], ["H", 0.5926, 0.3296, 0.2971], ["H", 0.4954, 0.8831, 0.8695], ["H", 0.7519, 0.0481, 0.8868], ["H", 0.1202, 0.6939, 0.8804], ["H", 0.8251, 0.4081, 0.8466]]}, "structure_after_r2scan": {"lattice_angstrom": [[11.46, 0.0, 0.0], [-5.73, 9.924, 0.0], [0.0, 0.0, 22.625]], "sites_fractional": [["Mo", 0.2369, 0.6739, 0.0815], ["Se", 0.9021, 0.3404, 0.0083], ["Se", 0.905, 0.3448, 0.1547], ["Mo", 0.4046, 0.008, 0.0824], ["Se", 0.0709, 0.674, 0.0082], ["Se", 0.071, 0.6741, 0.1555], ["Mo", 0.2377, 0.1742, 0.0817], ["Se", 0.9052, 0.8411, 0.0085], ["Se", 0.9058, 0.8398, 0.155], ["Mo", 0.4034, 0.5068, 0.0815], ["Se", 0.0702, 0.1736, 0.0081], ["Se", 0.0717, 0.1752, 0.1551], ["Mo", 0.5693, 0.8395, 0.0829], ["Se", 0.2366, 0.507, 0.0078], ["Se", 0.2368, 0.5074, 0.1548], ["Mo", 0.5704, 0.341, 0.082], ["Se", 0.2384, 0.0076, 0.0083], ["Se", 0.2375, 0.0076, 0.1555], ["Mo", 0.7367, 0.6748, 0.0818], ["Se", 0.4041, 0.3405, 0.008], ["Se", 0.4039, 0.3406, 0.1552], ["Mo", 0.9053, 0.0074, 0.0823], ["Se", 0.5693, 0.6743, 0.0085], ["Se", 0.5687, 0.6721, 0.1556], ["Mo", 0.737, 0.1764, 0.0836], ["Se", 0.4047, 0.8413, 0.0085], ["Se", 0.4018, 0.8394, 0.1556], ["Mo", 0.9041, 0.509, 0.0815], ["Se", 0.5712, 0.1747, 0.009], ["Se", 0.5697, 0.1752, 0.1567], ["Mo", 0.0718, 0.8406, 0.0817], ["Se", 0.7366, 0.5082, 0.0081], ["Se", 0.7372, 0.5085, 0.1553], ["Mo", 0.07, 0.3409, 0.0814], ["Se", 0.737, 0.0097, 0.0111], ["Se", 0.7387, 0.0075, 0.1555], ["O", 0.5544, 0.9444, 0.4408], ["O", 0.851, 0.4554, 0.3027], ["Ti", 0.1644, 0.9001, 0.5693], ["Ti", 0.5725, 0.7057, 0.516], ["O", 0.3174, 0.1609, 0.6856], ["Ti", 0.3332, 0.3684, 0.4467], ["O", 0.0086, 0.9076, 0.5588], ["Ti", 0.1017, 0.4314, 0.8203], ["Ti", 0.8809, 0.3155, 0.316], ["O", 0.9458, 0.0693, 0.302], ["O", 0.7183, 0.4963, 0.7286], ["Ta", 0.2301, 0.6427, 0.5484], ["O", 0.7859, 0.1762, 0.2718], ["Ti", 0.4316, 0.5382, 0.7901], ["Ti", 0.9525, 0.921, 0.6337], ["O", 0.5459, 0.7494, 0.6064], ["O", 0.9171, 0.3616, 0.6378], ["Ti", 0.941, 0.4957, 0.5928], ["O", 0.1434, 0.6055, 0.6273], ["O", 0.3167, 0.5457, 0.5846], ["O", 0.5873, 0.3535, 0.3388], ["O", 0.8384, 0.6537, 0.4783], ["Ti", 0.7794, 0.162, 0.8072], ["Ti", 0.4373, 0.932, 0.5023], ["O", 0.6866, 0.9035, 0.5244], ["O", 0.0736, 0.7904, 0.8853], ["O", 0.3864, 0.2418, 0.4289], ["O", 0.2968, 0.9545, 0.4702], ["O", 0.6742, 0.1119, 0.8727], ["O", 0.5386, 0.3248, 0.546], ["Ti", 0.2601, 0.979, 0.7114], ["Ti", 0.4042, 0.2326, 0.6065], ["Ti", 0.013, 0.6612, 0.4627], ["O", 0.1795, 0.9576, 0.7793], ["O", 0.0949, 0.4923, 0.7482], ["O", 0.2819, 0.4908, 0.8324], ["O", 0.2517, 0.7922, 0.7119], ["O", 0.8066, 0.6938, 0.8258], ["Ta", 0.7451, 0.8372, 0.8337], ["Ta", 0.5044, 0.9234, 0.3533], ["O", 0.6582, 0.4181, 0.4409], ["O", 0.1207, 0.3227, 0.6572], ["Ta", 0.0168, 0.8091, 0.8163], ["O", 0.1692, 0.2485, 0.3841], ["O", 0.8108, 0.3375, 0.526], ["O", 0.5251, 0.4559, 0.8166], ["O", 0.0522, 0.81, 0.4205], ["O", 0.562, 0.946, 0.2759], ["O", 0.8329, 0.1384, 0.466], ["O", 0.7433, 0.2675, 0.386], ["O", 0.7521, 0.9894, 0.7944], ["O", 0.8279, 0.9835, 0.6274], ["Ti", 0.7422, 0.9661, 0.4452], ["O", 0.6989, 0.2127, 0.7499], ["O", 0.7673, 0.4164, 0.8473], ["O", 0.7064, 0.986, 0.3627], ["O", 0.3121, 0.4139, 0.293], ["O", 0.8961, 0.1641, 0.7217], ["O", 0.0463, 0.3452, 0.2756], ["O", 0.0148, 0.6791, 0.7671], ["Ti", 0.1606, 0.3477, 0.5723], ["O", 0.4102, 0.7386, 0.5055], ["O", 0.6818, 0.7627, 0.4425], ["Ti", 0.7556, 0.5808, 0.6573], ["O", 0.2927, 0.8335, 0.5652], ["O", 0.7296, 0.8276, 0.2716], ["O", 0.0508, 0.5241, 0.869], ["O", 0.9127, 0.9614, 0.4173], ["Ti", 0.533, 0.2337, 0.4132], ["O", 0.9881, 0.3283, 0.3861], ["O", 0.1811, 0.6571, 0.4606], ["Ti", 0.2821, 0.6503, 0.3935], ["O", 0.576, 0.5448, 0.649], ["O", 0.4497, 0.0673, 0.3687], ["Ti", 0.7021, 0.5078, 0.8067], ["O", 0.8431, 0.7655, 0.6689], ["Ti", 0.2325, 0.2712, 0.6958], ["O", 0.2258, 0.3015, 0.5059], ["Ti", 0.7516, 0.9946, 0.2824], ["O", 0.1302, 0.8942, 0.6478], ["O", 0.4927, 0.5111, 0.485], ["O", 0.6801, 0.6591, 0.5508], ["O", 0.7992, 0.6529, 0.3588], ["O", 0.3679, 0.4388, 0.7179], ["O", 0.7681, 0.5009, 0.5846], ["O", 0.4259, 0.6739, 0.7153], ["O", 0.5796, 0.9396, 0.6834], ["O", 0.4538, 0.7413, 0.3629], ["O", 0.4376, 0.0246, 0.7222], ["O", 0.2971, 0.0789, 0.5695], ["Ti", 0.8413, 0.7662, 0.421], ["O", 0.5437, 0.0113, 0.5655], ["Ti", 0.6542, 0.499, 0.5144], ["Ti", 0.6427, 0.2174, 0.5559], ["O", 0.948, 0.9432, 0.8101], ["O", 0.0487, 0.6765, 0.5436], ["Ti", 0.0467, 0.0746, 0.3623], ["O", 0.7385, 0.8657, 0.9086], ["O", 0.5702, 0.7043, 0.812], ["O", 0.7319, 0.1407, 0.6206], ["O", 0.1549, 0.2377, 0.771], ["O", 0.047, 0.061, 0.6906], ["O", 0.5598, 0.2184, 0.6342], ["O", 0.4347, 0.8521, 0.8105], ["O", 0.1769, 0.5599, 0.3346], ["O", 0.9165, 0.5036, 0.4221], ["Ti", 0.989, 0.098, 0.7621], ["Ti", 0.9209, 0.2014, 0.6414], ["Ti", 0.178, 0.3962, 0.3404], ["O", 0.9339, 0.5898, 0.6612], ["O", 0.1621, 0.0124, 0.348], ["Ti", 0.6557, 0.9375, 0.6047], ["Ti", 0.4268, 0.836, 0.7325], ["O", 0.998, 0.1987, 0.5694], ["O", 0.2928, 0.8247, 0.3625], ["Ti", 0.8668, 0.3072, 0.4444], ["Ti", 0.6082, 0.1226, 0.6867], ["Ti", 0.2493, 0.9459, 0.3925], ["O", 0.2901, 0.4938, 0.4123], ["Ti", 0.772, 0.4819, 0.3669], ["O", 0.319, 0.3303, 0.6129], ["O", 0.9586, 0.2532, 0.8293], ["Ti", 0.0873, 0.6231, 0.7052], ["O", 0.5653, 0.1568, 0.4817], ["Ti", 0.442, 0.5802, 0.6495], ["O", 0.083, 0.4547, 0.5372], ["H", 0.3572, 0.4799, 0.2623], ["H", 0.0379, 0.2757, 0.2485], ["H", 0.7904, 0.7968, 0.2594], ["H", 0.5767, 0.3143, 0.3], ["H", 0.4854, 0.9193, 0.8405], ["H", 0.697, 0.0752, 0.9065], ["H", 0.0878, 0.6199, 0.8762], ["H", 0.8607, 0.4547, 0.8607]]}, "definitions": "The barrier for holes is the channel's valence edge less the insulator's, and that for electrons is the insulator's conduction edge less the channel's. By our own rule, the glass's valence edge passes over one filled level for every 20 anions, which in oxides usually puts it 0.2 to 0.7 eV under the highest, and with nitrogen can put it further. Its conduction edge passes over up to as many empty levels that are spread over fewer than ten atoms.", "run_times": ["r²SCAN and HSE06 on the channel in our DFT code, 2 runs (3 to 12 atoms): 10 to 58 s each on 16 vCPUs (AMD EPYC).", "melt, quench and vibrations of the glass with PET-MAD, 6 runs (107 atoms): 2,342 to 2,543 s each on 4 vCPUs (AMD EPYC).", "r²SCAN relaxation of the glass in our DFT code, 6 runs (107 atoms): 296 to 766 s each on 16 vCPUs (AMD EPYC).", "levels of the glass in our DFT code, once with HSE06 and twice with dielectric-dependent PBE0, 6 runs (107 atoms): 340 to 568 s each on 16 vCPUs (AMD EPYC, Intel Xeon).", "melt and quench of the film with PET-MAD, 16 runs (134 atoms): 2,154 to 2,543 s each on 4 vCPUs (AMD EPYC, Intel Xeon).", "relaxation of the sheet on the film with PET-MAD and D3, 16 runs (170 atoms): 380 to 1,174 s each on 4 vCPUs (AMD EPYC, Intel Xeon).", "r²SCAN+rVV10 relaxation of the stack in our DFT code, 16 runs (170 atoms): 89 to 233 s each on 16 vCPUs (AMD EPYC, Intel Xeon)."]}